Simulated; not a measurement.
{"formula": "TlCaUCl6", "space_group": "P-31c", "property": "electric field gradients and quadrupole couplings", "method": {"name": "r²SCAN+U (U = 1 eV on uranium)", "program": "dft", "known_error": "In our tests on 74 crystals, none a known magnet or with a U, 83 quadrupole couplings lay typically 10% from the measured ones, but small ones can be far off, and in four salts with nearly degenerate d orbitals Fe's Mössbauer splittings were mostly 1.6 to 3 times too large."}, "notes": ["The gradients are for atoms at rest. Vzz is the tensor's principal value of largest size. A coupling is the size of eQVzz/h, for the isotope's tabulated quadrupole moment Q (Stone, IAEA, INDC(NDS)-0833, 2021).", "Spin–orbit coupling is left out, which can move the gradients at and beside Tl and U. In our tests it moved some heavy elements' by next to nothing, and Bi's in Bi₂Se₃ by over half.", "We haven't compared a gradient at Tl with measurement, so the known error doesn't cover it.", "The gradients are those of the magnetic state, whose order, uneven filling of the orbitals or slight distortion can give a site a gradient or an asymmetry that the structure's symmetry forbids. Where it makes a site's atoms differ, the largest is given. An NQR line leaves out the hyperfine field of that order, which would split it.", "The remaining notes are on the crystal's structure and ground state.", "The ground state's moments on uranium are the spins alone, without the orbital moments that spin–orbit coupling brings. The real moments on uranium, and their order, may be quite different, or they may vanish.", "In our tests on UO₂, CeO₂ and CeF₃, the gap in r²SCAN+U was about 1 to 3 eV too narrow (against the measured gaps in Chen and Kaltsoyannis, J. Phys. Chem. C 126, 11426, 2022; Lukens et al., Chemical Science, 2023; and Itoh et al., Journal of Luminescence, 2009).", "With spin–orbit coupling a gap in r²SCAN+U is usually too narrow, so it needn't be nearer the real one than the gap without.", "r²SCAN+U can choose the wrong magnetic order, or give one to a crystal that really has none."], "caution": "The crystal's structure or ground state is in some doubt; see the notes after the results.", "values": {"sites": {"Tl": {"Vzz_1e21_V_per_m2": 0.39, "asymmetry": 0.0}, "Ca": {"Vzz_1e21_V_per_m2": 0.28, "asymmetry": 0.0, "isotope": "43Ca", "quadrupole_coupling_size_MHz": 0.273, "highest_NQR_line_MHz": 0.058}, "U": {"Vzz_1e21_V_per_m2": null}, "Cl": {"Vzz_1e21_V_per_m2": -3.47, "asymmetry": 0.31, "Vzz_axis": "at 81° to its shortest bond (to Ca)", "isotope": "35Cl", "quadrupole_coupling_size_MHz": 6.85, "highest_NQR_line_MHz": 3.48}}}, "structure": {"cell": {"a": 7.253, "c": 13.344}, "sites": [["Tl", "2b", 0, 0, 0], ["Ca", "2c", "1/3", "2/3", 0.25], ["U", "2d", "2/3", "1/3", 0.25], ["Cl", "12i", 0.0037, 0.3716, 0.1353]], "relaxed_in": "r²SCAN+U (U = 1 eV on uranium)", "starting_structure": "a calculated one from the Alexandria database"}, "ground_state": {"method": "r²SCAN+U", "program": "dft", "energy_above_hull_meV_per_atom": 42, "magnetic_order": "ferromagnetic", "kind_of_order_is_decided_in_this_method": false}, "notes_on_the_results": {"notes": ["In 10²¹ V/m², Vzz comes out as +6.34 (asymmetry 0.00) at U. That isn't given as a value, since the f shell may be partly filled, and this calculation can't be relied on for which of its orbitals are filled.", "By Löwdin's projections, Cl's p orbital along the axis of Vzz holds 1.88 electrons, and the two across it 1.80 each on average. These counts move charge from anions to cations, so they compare only between sites with like neighbours, and to about 0.03 electron. In our tests an imbalance of under 0.2 electron followed the gradient poorly.", "The remaining notes are on the crystal's structure and ground state.", "The magnetic order is undecided, since the lowest states are too close to rank with confidence. The spins lie 7.3 Å or more apart and hardly couple, so they would be paramagnetic at all but the lowest temperatures.", "The gap depends on the order: in r²SCAN+U and on the same k-points, another state, with opposed spins and no net moment, has a gap that is 0.05 eV wider.", "The electrons with a U may settle in several states, and this is the lowest that a search found in this cell."]}, "run_times": {"this_property": ["r²SCAN+U single point with electric field gradients (18 atoms, 75 k-points, spin-polarised): 49 s on 16 vCPUs (Intel Xeon).", "r²SCAN+U single point (18 atoms, 75 k-points, spin-polarised): 47 s on 16 vCPUs (Intel Xeon).", "Together these used 26 vCPU-minutes."]}}